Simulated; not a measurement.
{"defect": "La in place of Si", "place": "3.7 Å from the electrode's outer plane at interface 1, in the amorphous SiO₂", "stack": "amorphous SiO₂ between TaN(001) electrodes with 4.0 more O per nm²", "series": ["La in place of the oxide's cation, in a stack of amorphous SiO₂ between TaN(001) electrodes with 4.0 more O per nm², by its depth", "Impurities in place of the oxide's cation at interface 1, in a stack of amorphous SiO₂ between TaN(001) electrodes with 4.0 more O per nm², by the element", "La in place of the oxide's cation at the interface, for amorphous SiO₂ between electrodes, by the electrode"], "model": "The clean cell has 281 atoms and an area of 126 Å², with sides of 11.2 and 11.2 Å. It repeats the electrode and the oxide with no vacuum, so it's a shorted capacitor with two interfaces, whose outer planes of metal are 19.9 Å apart. The electrode is 5 atomic planes of stoichiometric rock-salt TaN(001). It has r²SCAN's lattice. The oxide has 5 O atoms beyond its formula for each interface. The learned potential PET-MAD melted the oxide and cooled it over 19 ps to its bulk's density, with springs that kept the electrode whole, the silica fully bonded and the layers from mixing. r²SCAN took the lowest of 3 such stacks, tried 28 local disturbances on it (none of the last round lowered it by over 0.06 eV), and relaxed its atoms and period. It is one model, and a real interface has many structures. A barrier comes from a straight line through the oxide's inner potentials, extended towards the metal, though in a glass they can bend. ", "method": "Plane-wave PAW DFT, with waves that fade out about a cutoff of 510 eV and end at 561, a shifted 2×2×1 k-mesh and 0.2 eV of Gaussian smearing, extrapolated to none. The meta-GGA r²SCAN relaxed all the atoms. The screened hybrid HSE06, the meta-GGA LAK and the GGA PBEsol are single points on its structures. Each functional's last run had a search for lower electronic states, and a free spin unless a note says otherwise. A hybrid gives the oxide the widest gap of these, and is the least suited to the metal. The learned potential PET-MAD relaxed 21 starts at this site. r²SCAN relaxed 4 of the resulting forms. Before r²SCAN's lowest form was chosen, another learned potential relaxed 64 distortions of the best so far, and r²SCAN relaxed 1 of the new forms that it gave. The lattice is the clean stack's. Every formation energy includes r²SCAN's step to a 4×4×1 mesh, which is −0.01 eV. The oxide's band edges are its bulk's in the same functional, lined up by the potential at its inner atoms. A glass's lie in the tails of its bands. The cell is neutral, so any charge on the defect comes from the electrodes, whose Fermi level sets it. Every value is for this cell's 8.0 × 10¹³ defects per cm², with no correction to a lone defect. Inside the oxide that density favours smaller charges, lowers a positive defect's levels and raises a negative one's. No value has vibrations or temperature.", "known_errors": "Against 10 measured barriers for electrons, in stacks with stoichiometric interfaces, HSE06 was 1.34 eV off on average (42% of their size), mostly too low. That failed our check, as it did no better between like cases than predicting no change. Against 8 measured barriers for electrons, in stacks with oxidised interfaces, HSE06 was 0.80 eV off on average (25% of their size), mostly too low. That failed our check, as it did no better between like cases than predicting no change. A defect's shift of the barrier had the measured sign in 9 of 9 cases in HSE06, as a median over sites, though 7 of those medians were under 0.1 eV. No formation energy or size of a shift was checked. Where this model's barriers differ from a real gate's, a defect inside the oxide can take another charge there, and its energy differs by about its charge times that. In r²SCAN, doubling the cell's area (at one k-point) lowered the formation energies of charged defects inside the oxide by 0.07 to 0.21 eV in HfO₂ (four cases, averaging 3.5% of their mean size) and by 0.4 to 0.5 eV in SiO₂ (three, 23%). It moved two in amorphous Al₂O₃ by −0.1 and +0.7 eV, the second of which had rebuilt the small cell's glass, and two at an interface by up to 0.06 eV. A harder search, from other random starts, agreed within 0.02 eV in 22 of 23 sampled cases, and lowered one O vacancy in a glass by 1.4 eV (23%). Both used only PET-MAD. Further starts from another learned potential lowered 5 of 50 cases by over 0.1 eV, by a median of 0.4 eV (19%) and up to 4.8, and the method says whether this case had those. No search annealed, so a lower form can still be missed, above all in a glass.", "notes": ["In r²SCAN O248 has left its site, 3.5 Å from the electrode's outer plane at interface 1, in the amorphous SiO₂, for a place 2.1 Å away and 2.1 Å from the electrode's outer plane at interface 1. So the values are of the defect together with that rearrangement."], "conventions": "A formation energy exchanges atoms with double hcp La and Si. A solid element has its r²SCAN structure and no spin, and a hybrid's energy for a metal is a doubtful zero. Edges and peaks count from the Fermi level, and the near atoms' places from the defect, with z rising through the oxide from interface 1 to 2. The barrier runs from the Fermi level to the oxide's conduction edge. The bands' shift fades towards a far electrode because the two are shorted. The barrier's shift follows that of the bands back to the nearer interface, and a positive one raises the electrode's effective work function. A peak is one in the density of Kohn–Sham states on the oxide's atoms near the defect, between −5 and +2.8 eV, and isn't a charge transition level. An orbital of both spins that lay wholly on those atoms would count as two states.", "the_site_in_the_clean_stack_in_r²SCAN": [{"atom": "Si238", "bonds_angstrom": ["O 1.62", "O 1.62", "O 1.62", "O 1.63"], "bader_charge": 3.35}], "formation_energy_eV": {"HSE06": -2.44, "LAK": -3.24, "r²SCAN": -2.81, "PBEsol": -2.45}, "electron_barrier_of_the_clean_interface_eV": {"HSE06": 3.34, "LAK": 2.73, "r²SCAN": 3.01, "PBEsol": 2.63}, "shift_of_that_barrier_eV": {"HSE06": -0.7, "LAK": -0.68, "r²SCAN": -0.67, "PBEsol": -0.62}, "agreement_of_the_functionals": {"formation_energy": "the same sign in all, with a spread of 0.80 eV, or 29% of its mean size", "shift_of_the_barrier": "the same sign in all, with a spread of 0.08 eV, or 12% of its mean size"}, "relaxed_structure": {"r²SCAN": {"bonds_angstrom": {"La282": {"O199": 2.22, "O259": 2.24, "O273": 2.43, "O136": 2.52, "O154": 2.75, "O173": 2.96, "O138": 2.96, "O248": 3.04}}, "new_bonds_between_host_atoms_angstrom": {"Ta128–O248": 2.07}, "largest_move_of_a_host_atom_angstrom": {"within 5 Å": 2.08, "beyond": 0.76}, "near_atoms_angstrom": {"La282": [0.0, 0.0, 0.0], "O199": [0.75, -0.91, -1.88], "O259": [-1.82, -1.22, 0.43], "O273": [-1.65, 0.83, -1.58], "O136": [0.48, 2.41, 0.56], "O154": [-0.75, -0.41, 2.61], "O173": [1.0, -2.78, 0.01], "O138": [2.87, -0.72, 0.08], "O248": [1.88, 1.74, -1.65], "Si188": [-2.09, -1.24, 1.97], "Si161": [1.13, 2.95, -0.89], "Si244": [2.55, -2.31, -0.24], "O159": [-0.91, -3.25, -1.85], "Si270": [-0.26, 3.5, 1.58], "Ta119": [0.69, -0.93, -3.68], "O225": [-0.64, 2.55, 2.83], "O192": [-0.09, 3.51, -1.75]}}}, "other_minima_without_the_electronic_search": {"r²SCAN": [{"eV_higher": 1.07, "bonded_to": "five O and one N"}, {"eV_higher": 1.27, "bonded_to": "seven O"}]}, "electrons": {"HSE06": {"oxide_edges_nearest_the_defect_in_the_clean_stack_eV": {"valence": -4.14, "conduction": 3.33}, "those_edges_as_the_layer_of_defects_shifts_them_eV": {"valence": -4.42, "conduction": 3.05}, "peaks_that_it_adds_in_that_gap": "none found", "bader_electrons_gained_by_the_electrode": -0.37, "bader_charges": {"La282": 2.3, "O199": -1.17, "O259": -1.53, "O273": -1.1, "O136": -1.66, "O154": -1.67, "O173": -1.66}, "their_changes_from_the_clean_stack": {"O199": 0.28, "O259": 0.14, "O273": 0.32, "O136": 0.01, "O154": -0.01, "O173": -0.01}, "spin_on_the_near_atoms_muB": 0.0, "shift_of_the_oxide's_bands_eV_by_distance_from_that_interface": {"4 Å": -0.28, "8 Å": -0.46, "10 Å": -0.32, "13 Å": -0.24, "16 Å": -0.08}}, "LAK": {"oxide_edges_nearest_the_defect_in_the_clean_stack_eV": {"valence": -3.5, "conduction": 2.72}, "those_edges_as_the_layer_of_defects_shifts_them_eV": {"valence": -3.77, "conduction": 2.45}, "peaks_that_it_adds_in_that_gap": "none found", "bader_electrons_gained_by_the_electrode": -0.39, "bader_charges": {"La282": 2.28, "O199": -1.18, "O259": -1.54, "O273": -1.11, "O136": -1.68, "O154": -1.69, "O173": -1.68}, "their_changes_from_the_clean_stack": {"O199": 0.29, "O259": 0.15, "O273": 0.34, "O136": 0.02, "O154": -0.01, "O173": 0.0}, "spin_on_the_near_atoms_muB": 0.0, "shift_of_the_oxide's_bands_eV_by_distance_from_that_interface": {"4 Å": -0.27, "8 Å": -0.45, "10 Å": -0.3, "13 Å": -0.23, "16 Å": -0.08}}, "r²SCAN": {"oxide_edges_nearest_the_defect_in_the_clean_stack_eV": {"valence": -3.36, "conduction": 3.0}, "those_edges_as_the_layer_of_defects_shifts_them_eV": {"valence": -3.63, "conduction": 2.74}, "peaks_that_it_adds_in_that_gap": [{"eV": 2.43, "state": "empty", "states_on_the_near_atoms": 13.9, "mostly_on": ["La282"]}], "bader_electrons_gained_by_the_electrode": -0.37, "bader_charges": {"La282": 2.26, "O199": -1.15, "O259": -1.52, "O273": -1.08, "O136": -1.66, "O154": -1.68, "O173": -1.67}, "their_changes_from_the_clean_stack": {"O199": 0.3, "O259": 0.15, "O273": 0.34, "O136": 0.02, "O154": -0.01, "O173": 0.0}, "spin_on_the_near_atoms_muB": 0.0, "shift_of_the_oxide's_bands_eV_by_distance_from_that_interface": {"4 Å": -0.27, "8 Å": -0.44, "10 Å": -0.3, "13 Å": -0.23, "16 Å": -0.07}}, "PBEsol": {"oxide_edges_nearest_the_defect_in_the_clean_stack_eV": {"valence": -3.01, "conduction": 2.62}, "those_edges_as_the_layer_of_defects_shifts_them_eV": {"valence": -3.25, "conduction": 2.38}, "peaks_that_it_adds_in_that_gap": [{"eV": 2.03, "state": "empty", "states_on_the_near_atoms": 13.7, "mostly_on": ["La282"]}], "bader_electrons_gained_by_the_electrode": -0.35, "bader_charges": {"La282": 2.18, "O199": -1.09, "O259": -1.47, "O273": -1.03, "O136": -1.62, "O154": -1.63, "O173": -1.62}, "their_changes_from_the_clean_stack": {"O199": 0.3, "O259": 0.16, "O273": 0.34, "O136": 0.02, "O154": -0.01, "O173": 0.0}, "spin_on_the_near_atoms_muB": 0.0, "shift_of_the_oxide's_bands_eV_by_distance_from_that_interface": {"4 Å": -0.24, "8 Å": -0.4, "10 Å": -0.28, "13 Å": -0.21, "16 Å": -0.06}}}, "run_times": ["search of the defect's forms with the learned potential PET-MAD (281 atoms): 492 s on 16 vCPUs (AMD EPYC).", "relaxation with r²SCAN, 6 runs (281 atoms): 135 to 1,663 s each on 16 vCPUs (AMD EPYC, Intel Xeon, Intel Xeon 6975P-C).", "single point with r²SCAN, 4 runs (281 atoms): 427 to 1,984 s each on 32 vCPUs (AMD EPYC, AMD EPYC 9755).", "relaxations with a learned potential, and not DFT (281 atoms): 14 s on one shared H100.", "relaxation with r²SCAN (281 atoms): 49 s on one H100.", "single point with HSE06 (281 atoms): 192 s on one H200.", "single point with HSE06 (281 atoms): 264 s on one H100.", "single point with LAK, 2 runs (281 atoms): 858 to 1,502 s each on 32 vCPUs (AMD EPYC, Intel Xeon).", "single point with PBEsol, 2 runs (281 atoms): 390 to 1,124 s each on 32 vCPUs (AMD EPYC, Intel Xeon)."]}